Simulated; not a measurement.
{"formula": "TiCrFeAl", "space_group": "F-43m", "property": "magnetic ground state among collinear orders", "method": {"name": "r²SCAN", "program": "dft", "known_error": "On insulators without a U in our tests, it told rightly whether a magnet has a net moment or is an antiferromagnet in 124 of 135, missed measured ordered moments by 0.4 μB on average, and gave an order to 9 of 22 that really have none. Its competing phases and elements may have used any of our builds. Put on one zero, their energies agreed within 0.13 meV per atom in nine of ten, but about one magnetic run in fifty ended in another state."}, "notes": ["The moments are spins alone, and a site's is that within a sphere whose radius is about 0.4 of its atom's shortest bond.", "r²SCAN puts the magnetic metals Cr, Fe and Co too low in energy beside many of their compounds, so one that has been made can seem unstable, most of all where that element is among its competing phases.", "In an intermetallic compound, boride, carbide or silicide of a transition metal, the gap in r²SCAN can be too wide as well as too narrow."], "caution": "Some of these results are doubtful; see the notes after them.", "structure": {"cell": {"a": 5.968}, "sites": [["Ti", "4a", 0, 0, 0], ["Cr", "4c", 0.25, 0.25, 0.25], ["Fe", "4d", 0.75, 0.75, 0.75], ["Al", "4b", 0.5, 0.5, 0.5]], "relaxed_in": "r²SCAN", "starting_structure": "a calculated one from the Open Quantum Materials Database"}, "values": {"magnetic_order": "ferromagnetic", "kind_of_order_is_decided_in_this_method": true, "net_moment_μB_per_formula_unit": 3.0, "magnetisation_T": 0.66, "site_moments_μB": {"Ti": -0.17, "Cr": 2.94}, "list_of_orders": [{"order": "parallel spins", "energy_meV_per_magnetic_atom": 0}, {"order": "spins opposed in 1/4 of the Cr–Cr pairs at 4.22 Å and half at 5.97 Å", "energy_meV_per_magnetic_atom": 124}, {"order": "spins opposed in half of the Cr–Cr pairs at 4.22 Å and all at 5.97 Å", "energy_meV_per_magnetic_atom": 212}, {"order": "spins opposed in 2/3 of the Cr–Cr pairs at 4.22 Å and 1/3 at 5.97 Å", "energy_meV_per_magnetic_atom": 265}]}, "ground_state": {"method": "r²SCAN", "program": "dft", "energy_above_hull_meV_per_atom": 4}, "notes_on_the_results": {"notes": ["By their coarse meshes of k-points, the list's energies can be several meV off.", "This is the lowest state found from six collinear starts. The list's distances and energies, per Cr, are from rougher runs with fewer k-points, on the structure relaxed from parallel spins. With the two compared states relaxed and with the full k-points, the best other state of short period (spins opposed in half of the pairs at 4.22 Å and all at 5.97 Å) lies 208 meV per Cr higher. An order that turns over less often, as with two layers up and two down, or unevenly, as with one spin in four, lies closer to parallel spins, at +124 meV per Cr in the rougher runs, but isn't counted as the best other state. The list leaves out further states, from +274 up."]}}